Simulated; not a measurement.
{"formula": "YCoCuGe2", "space_group": "I-4m2", "property": "Bader charges", "method": {"name": "r²SCAN, with Bader's analysis of the density", "program": "our DFT code", "known_error": "In our tests on over 100 crystals, our DFT code's and VASP's mean charges of an element differed by 0.01 e in the median, and by about 0.3 e at most, in perchlorates, where our DFT code's match a calculation with all the electrons."}, "notes": ["A Bader charge is not an oxidation state: in a salt it's usually smaller, and in an alloy it also counts how the atoms share the space.", "Our own script averages the atoms' charges, and gives any maximum of the density on a bond between two like atoms of a non-metal or metalloid to those atoms.", "Electrons between the atoms, as in an electride, count as an atom's unless the density has a maximum there.", "The remaining notes are on the crystal's structure and ground state.", "r²SCAN puts the magnetic metals Cr, Fe and Co too low in energy beside many of their compounds, so one that has been made can seem unstable, most of all where that element is among its competing phases.", "r²SCAN can give a metal moments that are too large, or that the real one lacks, and can choose the wrong order."], "caution": "The crystal's structure or ground state is in some doubt; see the notes after the results.", "structure": {"cell": {"a": 4.007, "c": 10.214}, "sites": [["Y", "2a", 0, 0, 0], ["Co", "2c", 0, 0.5, 0.25], ["Cu", "2d", 0, 0.5, 0.75], ["Ge", "4e", 0, 0, 0.378]], "relaxed_in": "r²SCAN", "starting_structure": "a calculated one from the Alexandria database"}, "values": {"mean_charges_e": {"Y": 1.71, "Co": -0.13, "Cu": -0.21, "Ge": -0.69}, "mean_basin_volumes_Å3": {"Y": 15.4, "Co": 14.1, "Cu": 13.9, "Ge": 19.2}}, "ground_state": {"method": "r²SCAN", "program": "our DFT code", "energy_above_hull_meV_per_atom": 25, "magnetic_order": "ferromagnetic", "kind_of_order_is_decided_in_this_method": false}, "notes_on_the_results": {"notes": ["The remaining notes are on the crystal's structure and ground state.", "The magnetic order is undecided, since the lowest states are too close to rank with confidence."]}, "run_times": {"this_property": ["Our DFT code, r²SCAN single point with Bader charges (5 atoms, 1,152 k-points, spin-polarised): 76 s on 4 vCPUs (AMD EPYC)."]}}